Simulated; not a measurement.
{"formula": "ZrFe5Ga7", "space_group": "Imm2", "property": "Bader charges", "method": {"name": "r²SCAN, with Bader's analysis of the density", "program": "our DFT code", "known_error": "In our tests on over 100 crystals, our DFT code's and VASP's mean charges of an element differed by 0.01 e in the median, and by about 0.3 e at most, in perchlorates, where our DFT code's match a calculation with all the electrons."}, "notes": ["Sites are numbered by element in the order of the structure's list, and are given only where an element's atoms differ by 0.05 e or more.", "A Bader charge is not an oxidation state: in a salt it's usually smaller, and in an alloy it also counts how the atoms share the space.", "Our own script averages the atoms' charges, and gives any maximum of the density on a bond between two like atoms of a non-metal or metalloid to those atoms.", "Electrons between the atoms, as in an electride, count as an atom's unless the density has a maximum there.", "The remaining notes are on the crystal's structure and ground state.", "r²SCAN puts the magnetic metals Cr, Fe and Co too low in energy beside many of their compounds, so one that has been made can seem unstable, most of all where that element is among its competing phases.", "r²SCAN can give a metal moments that are too large, or that the real one lacks, and can choose the wrong order."], "structure": {"cell": {"a": 5.033, "b": 8.554, "c": 8.55}, "sites": [["Zr", "2a", 0, 0, 0], ["Fe", "2b", 0, 0.5, 0.2647], ["Fe", "8e", 0.2474, 0.2508, 0.7541], ["Ga", "2a", 0, 0, 0.3398], ["Ga", "2a", 0, 0, 0.672], ["Ga", "2b", 0, 0.5, 0.734], ["Ga", "4d", 0, 0.303, 0.4979], ["Ga", "4d", 0, 0.3369, 0.0106]], "relaxed_in": "r²SCAN", "starting_structure": "a calculated one from the Alexandria database"}, "values": {"mean_charges_e": {"Zr": 1.5, "Fe": -0.08, "Ga": -0.16}, "charges_of_unlike_sites_e": {"Fe1": -0.01, "Fe2": -0.1, "Ga1": -0.17, "Ga2": -0.14, "Ga3": -0.16, "Ga4": -0.22, "Ga5": -0.1}, "mean_basin_volumes_Å3": {"Zr": 15.0, "Fe": 12.5, "Ga": 15.2}}, "ground_state": {"method": "r²SCAN", "program": "our DFT code", "energy_above_hull_meV_per_atom": 20, "magnetic_order": "ferromagnetic"}, "run_times": {"this_property": ["Our DFT code, r²SCAN single point with Bader charges (13 atoms, 576 k-points, spin-polarised): 55 s on 16 vCPUs (AMD EPYC)."]}}